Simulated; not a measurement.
{"formula": "MnNi6Rh", "space_group": "P4/mmm", "property": "plasma frequency and Fermi velocity", "method": {"name": "r²SCAN", "program": "The DFT code and BoltzTraP2 26.3.1", "known_error": "In our tests on 28 metals, its plasma frequencies missed the measured ones by 13% in the median and were mostly too high, most of all in the magnets Fe and FeSn, at 1.7 and 2.6 times the measured."}, "notes": ["BoltzTraP2 interpolated the bands from 525 irreducible k-points. The sums over the Fermi surface are at 300 K, without spin–orbit coupling. The plasma frequency is Drude's, unscreened. All electrons are taken to have one mean free path λ, which isn't calculated. Correlations that make electrons heavier are left out.", "These are the figures of the magnetic order that is given, and can change much with that order.", "The remaining notes are on the crystal's structure and ground state.", "r²SCAN can give a metal moments that are too large, or that the real one lacks, and can choose the wrong order."], "caution": "The crystal's structure or ground state is in some doubt; see the notes after the results.", "structure": {"cell": {"a": 5.048, "c": 3.584}, "sites": [["Mn", "1a", 0, 0, 0], ["Ni", "2f", 0, 0.5, 0], ["Ni", "4k", 0.2501, 0.2501, 0.5], ["Rh", "1c", 0.5, 0.5, 0]], "relaxed_in": "r²SCAN", "starting_structure": "a calculated one from the Alexandria database"}, "values": {"plasma_frequency_eV": 5.8, "rms_fermi_velocity_1e5_m_per_s": 3.92, "resistivity_times_mean_free_path_1e-16_ohm_m2": 8.06, "lowest_plasma_frequency_eV": 5.78, "highest_plasma_frequency_eV": 5.81, "resistivity_times_mean_free_path_along_best_axis_1e-16_ohm_m2": 7.52, "resistivity_times_mean_free_path_along_worst_axis_1e-16_ohm_m2": 8.36, "spin_polarisation_of_current_percent": 60}, "ground_state": {"method": "r²SCAN", "program": "dft", "energy_above_hull_meV_per_atom": 23, "magnetic_order": "ferromagnetic"}, "notes_on_the_results": {"notes": ["The plasma frequency is 5.81 eV in the ab plane and 5.78 along c, with a root mean square of 5.80.", "The resistivity times λ is 8.36 × 10⁻¹⁶ Ω m² in the ab plane and 7.52 along c, with a harmonic mean of 8.06.", "The mean plasma frequency is 5.19 eV for the majority spin and 2.60 eV for the minority spin, which add in squares. In these sums the two spins have 0.15 and 0.81 states per eV and atom, with root-mean-square velocities of 8.93 and 1.91 × 10⁵ m/s. With one relaxation time, the current's spin polarisation is 60%, in favour of the majority spin.", "The remaining notes are on the crystal's structure and ground state.", "The ground state leaves out spin–orbit coupling, which is strong on Rh, and can change or remove the moments, and with them the order and any gap."]}, "run_times": {"this_property": ["r²SCAN single point with band energies, 6 runs (8 atoms, 900 k-points, spin-polarised): from 10 s (bands at 90 k-points) to 27 s (bands at 320 k-points) on 16 vCPUs, summing to 1.8 min.", "BoltzTraP2, band interpolation and Boltzmann transport, 3 runs (8 atoms, 19 bands): from 30 s (210 irreducible k-points) to 34 s (525 irreducible k-points) on 4 vCPUs (AMD EPYC), summing to 95 s.", "Together these used 36 vCPU-minutes."]}}